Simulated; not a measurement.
{"formula": "Cd3AsI3", "space_group": "Pm", "property": "relaxed structure and formation energy", "method": {"name": "r²SCAN+rVV10", "program": "our DFT code", "known_error": "On compounds with a large volume per atom in our tests, it missed measured formation enthalpies by 0.06 eV per atom and volumes by 1.7% on average. Its competing phases and elements may have used any of our builds. Put on one zero, their energies agreed within 0.13 meV per atom in nine of ten, but about one magnetic run in fifty ended in another state."}, "notes": ["A learned potential took the relaxation's first steps, and DFT finished it. No distortion of lower symmetry was looked for, except any that an order of spins or orbitals brings, so the crystal may be unstable against one.", "The values with spin–orbit coupling rest on a further run, with no atom moved. All the others leave it out. In our tests on six compounds, our DFT code and VASP differed by 0.01 eV per atom on average in the coupling's effect on the formation energy.", "The hull is built from a list of measured and predicted phases of these elements, in the same method. Most of those were relaxed by a learned potential and then loosely by DFT, which in a few left the potential's cell as it was.", "A label such as Cd1 counts that element's sites, in the structure's order.", "The formation energy is relative to hcp Cd, grey As and solid I₂.", "The relaxed crystal is itself among the listed phases, one from the Materials Project.", "The gap in r²SCAN+rVV10 is typically 20 to 30% too narrow, by our tests."], "structure": {"cell": {"a": 7.355, "b": 4.53, "c": 7.696, "beta": 90.32}, "sites": [["Cd", "1a", 0, 0, 0], ["Cd", "1a", 0.4744, 0, 0.7452], ["Cd", "1b", 0.0367, 0.5, 0.5704], ["As", "1a", 0.1307, 0, 0.6947], ["I", "1a", 0.6283, 0, 0.0808], ["I", "1b", 0.1459, 0.5, 0.2007], ["I", "1b", 0.632, 0.5, 0.5522]], "relaxed_in": "r²SCAN+rVV10", "before_relaxation": {"source": "a calculated one from the Materials Project", "space_group": "Pm", "cell": {"a": 7.476, "b": 4.558, "c": 7.857, "beta": 90.71}, "sites": [["Cd", "1a", 0, 0, 0], ["Cd", "1a", 0.4655, 0, 0.7357], ["Cd", "1b", 0.0253, 0.5, 0.5763], ["As", "1a", 0.1237, 0, 0.6974], ["I", "1a", 0.6277, 0, 0.0627], ["I", "1b", 0.1295, 0.5, 0.207], ["I", "1b", 0.6239, 0.5, 0.548]]}}, "values": {"formation_energy_eV_per_atom": -0.502, "energy_above_hull_meV_per_atom": 15, "cohesive_energy_eV_per_atom": 2.13, "band_gap_eV": 1.42, "gap_is_direct": true, "least_direct_gap_eV": 1.42, "density_g_per_cm3": 5.13, "volume_Å3_per_atom": 36.63, "magnetic_order": "none", "formation_energy_with_spin_orbit_eV_per_atom": -0.491, "band_gap_with_spin_orbit_eV": 1.37, "least_direct_gap_with_spin_orbit_eV": 1.37, "dimensions_of_bonding": 3, "is_polar": true, "nearest_neighbours_Å": {"Cd–As": 2.54, "Cd–I": 2.81}, "neighbours": {"Cd1 and Cd2": "1 As at 2.54 to 2.56 Å and 3 I at 2.81 to 2.95 Å [CdAsI₃ tetrahedron, angles 100 to 125°]", "Cd3": "2 As at 2.55 Å (125° apart) and 2 I at 2.96 and 2.98 Å [CdAs₂I₂ tetrahedron, angles 103 to 125°]", "As": "4 Cd (1 at 2.54, 2 at 2.55 and 1 at 2.56 Å)", "I1": "2 Cd at 2.81 Å (101° apart)", "I2 and I3": "3 Cd at 2.94 to 2.98 Å"}, "lowest_mixture_of_other_formulas": [{"formula": "Cd4As2I3", "space_group": "Pa-3", "share_of_atoms": 0.643, "formation_energy_eV_per_atom": -0.448, "structure_is_from": "the Materials Project"}, {"formula": "CdI2", "space_group": "P6_3mc", "share_of_atoms": 0.321, "formation_energy_eV_per_atom": -0.71, "structure_is_from": "the Materials Project"}, {"formula": "Cd", "share_of_atoms": 0.036}], "energy_above_that_mixture_meV_per_atom": 15}, "notes_on_the_results": {"notes": ["Through their 1 As and 3 I, Cd1 and Cd2 each share corners with 8 Cd (Cd–As/I–Cd 100 to 114°). Through its 2 As and 2 I, Cd3 shares corners with 10 Cd (Cd–As/I–Cd 104 to 125°).", "Another structure of this formula, one built by analogy with a form of Cd₃AsCl₃, in space group Pnma, lies 9 meV per atom above the crystal.", "No moments survive from a start with parallel spins.", "The band gap is direct, at Γ."]}, "run_times": {"relaxation_and_ground_state": ["Our DFT code, r²SCAN+rVV10 single point (7 atoms, 36 k-points, spin-polarised): 8 s on 16 vCPUs (AMD EPYC).", "Our DFT code, r²SCAN+rVV10 single point (7 atoms, 24 k-points): 13 s on 4 vCPUs (Intel Xeon Platinum 8375C).", "Our DFT code, r²SCAN+rVV10 relaxation, 2 runs (7 atoms): 21 s (36 k-points, 7 steps) and 81 s (144 k-points, 3 steps) on 4 vCPUs (Intel Xeon).", "Our DFT code, r²SCAN+rVV10 single point with band energies, 2 runs (7 atoms, 45 k-points): 25 s (bands at 5 k-points) and 47 s (bands at 64 k-points) on 4 vCPUs (Intel Xeon).", "Our DFT code, r²SCAN+rVV10+SOC single point with band energies (7 atoms, 24 k-points, bands at 11 k-points): 20 s on 4 vCPUs (AMD EPYC 9R45).", "Together these used 16 vCPU-minutes."]}}